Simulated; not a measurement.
{"formula": "NiTaO4", "space_group": "I4_1md", "property": "relaxed structure and formation energy", "method": {"name": "r²SCAN+U (U = 2.4 eV on Ni)", "program": "dft", "known_error": "On oxides and halides with a U in our tests, it missed measured formation enthalpies by 0.03 eV per atom and volumes by 1% on average. Its competing phases and elements may have used one too. Put on one zero, their energies agreed within 0.13 meV per atom in nine of ten, but about one magnetic run in fifty ended in another state."}, "notes": ["A learned potential took the relaxation's first steps, and DFT finished it. No distortion of lower symmetry was looked for, except any that an order of spins or orbitals brings, so the crystal may be unstable against one.", "The values with spin–orbit coupling rest on a further run, with no atom moved and the spins started along c. All the others leave it out.", "The hull is built from a list of measured and predicted phases of these elements, in the same method. Most of those were relaxed by a learned potential and then loosely by DFT, which in a few left the potential's cell as it was.", "The energies of the metals with a U, and of O₂, F₂ and Cl₂, each have a shift that is fitted to measured formation enthalpies.", "A label such as O1 counts that element's sites, in the structure's order.", "The formation energy is relative to Ni's fitted energy, bcc Ta and O₂'s fitted energy.", "Our list of phases has no other structure of this formula, so none was compared.", "In our tests on oxides, the gap in r²SCAN with a U missed measured ones by 0.5 eV on average, and was about as often too wide as too narrow.", "r²SCAN+U can choose the wrong magnetic order, or give one to a crystal that really has none."], "caution": "Some of these results are doubtful; see the notes after them.", "values": {"formation_energy_eV_per_atom": -2.214, "energy_above_hull_meV_per_atom": 90, "band_gap_eV": 0.83, "gap_is_direct": false, "least_direct_gap_eV": 0.94, "density_g_per_cm3": 7.83, "volume_Å3_per_atom": 10.73, "magnetic_order": "ferromagnetic", "kind_of_order_is_decided_in_this_method": true, "net_moment_μB_per_formula_unit": 1.0, "formation_energy_with_spin_orbit_eV_per_atom": -2.212, "band_gap_with_spin_orbit_eV": 0.84, "dimensions_of_bonding": 3, "is_polar": true, "nearest_neighbours_Å": {"Ni–O": 1.92, "Ta–O": 1.94}, "neighbours": {"Ni": "6 O (2 at 1.92, 2 at 1.95 and 2 at 2.05 Å) [NiO₆ octahedron, angles 82 to 97°]", "Ta": "6 O (2 at 1.94, 2 at 2.00 and 2 at 2.01 Å) [TaO₆ octahedron, angles 81 to 99°]", "O1": "2 Ni at 1.92 and 2.05 Å and 1 Ta at 1.94 Å", "O2": "1 Ni at 1.95 Å and 2 Ta at 2.00 and 2.01 Å"}, "shortest_distances_of_other_pairs_Å": {"Ni–Ta": 2.92, "Ni–Ni": 3.62, "Ta–Ta": 3.62}, "lowest_mixture_of_other_formulas": [{"formula": "NiTa2O6", "space_group": "P4_2/mnm", "share_of_atoms": 0.75, "formation_energy_eV_per_atom": -2.794, "structure_is_from": "the Materials Project"}, {"formula": "Ni7O8", "space_group": "Fm-3m", "share_of_atoms": 0.179, "formation_energy_eV_per_atom": -1.166, "structure_is_from": "our own calculations"}, {"formula": "O2", "share_of_atoms": 0.071}], "energy_above_that_mixture_meV_per_atom": 90}, "structure": {"cell": {"a": 6.614, "c": 5.885}, "sites": [["Ni", "4a", 0, 0, 0], ["Ta", "4a", 0, 0, 0.4958], ["O", "8b", 0, 0.1905, 0.2457], ["O", "8b", 0, 0.1975, 0.7545]], "relaxed_in": "r²SCAN+U (U = 2.4 eV on Ni)", "before_relaxation": {"source": "a calculated one from the Alexandria database", "space_group": "I4_1md", "cell": {"a": 6.697, "c": 5.963}, "sites": [["Ni", "4a", 0, 0, 0], ["Ta", "4a", 0, 0, 0.4978], ["O", "8b", 0, 0.1897, 0.248], ["O", "8b", 0, 0.1978, 0.7517]]}}, "notes_on_the_results": {"notes": ["The relaxed crystal is itself among the listed phases, one built by analogy with a form of FeTaO₄.", "Occupations of the d shells' natural orbitals, out of 1 for each spin, with U = 2.4 eV on Ni: Ni, majority 1.00 × 3, 0.95, 0.73 and minority 1.00 × 2, 0.99, 0.28, 0.19.", "The electrons with a U may settle in several states, and this is the lowest that a search found in this cell.", "The band gap is indirect, from Γ to a point near k = (0.29, 0.29, 0.51). Both edges of the gap belong to the majority spin. The least direct gap within one spin lies at Γ. Here k is in the reciprocal axes of the conventional cell."]}, "run_times": {"relaxation_and_ground_state": ["The learned potential PET-OMat, first guess at the structure, which DFT may not use (12 atoms): 7 s on 4 vCPUs (Intel Xeon).", "r²SCAN+U single point, 16 runs: from 7 s (12 atoms, 45 k-points, spin-polarised, light settings) to 42 s (12 atoms, 384 k-points, spin-polarised) on 4 vCPUs, summing to 4.6 min.", "r²SCAN+U single point, 6 runs (spin-polarised): from 22 s (24 atoms, 108 k-points, light settings) to 93 s (48 atoms, 96 k-points) on 16 vCPUs (AMD EPYC), summing to 3.9 min.", "r²SCAN+U search for the lowest filling of the orbitals, 3 runs (12 atoms, 3×3×3 k-mesh, spin-polarised, light settings): 10 to 94 s each on 4 vCPUs (Intel Xeon), summing to 2.0 min.", "r²SCAN+U relaxation, 3 runs (spin-polarised): from 24 s (12 atoms, 144 k-points, 6 steps) to 1.8 min (24 atoms, 72 k-points, 6 steps) on 4 vCPUs, summing to 3.0 min.", "r²SCAN+U relaxation, 2 runs (spin-polarised): 45 s (24 atoms, 96 k-points, 6 steps) and 53 s (48 atoms, 36 k-points, 5 steps) on 16 vCPUs (AMD EPYC).", "r²SCAN+U single point with band energies, 3 runs (12 atoms, 384 k-points, spin-polarised): from 27 s (bands at 14 k-points) to 34 s (bands at 15 k-points) on 4 vCPUs (Intel Xeon), summing to 95 s.", "r²SCAN+U+SOC single point with band energies (12 atoms, 5×5×5 k-mesh, bands at 16 k-points): 50 s on 16 vCPUs (Intel Xeon).", "Together these used 2.5 vCPU-hours."]}}